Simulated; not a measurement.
{"formula": "RbNaTiS3", "space_group": "Cmcm", "property": "refractive index and optical absorption", "method": {"name": "r²SCAN+rVV10 by independent particles, moved to HSE06's gap, without excitons, local fields, phonons or spin–orbit coupling", "program": "dft", "known_error": "In our tests on 54 crystals with direct gaps over 1.2 eV, it missed the refractive index measured below the gap by 3% on average, while Abbe numbers were about a quarter too high, and absorption near the edge was often only half the measured."}, "notes": ["The onsets share the error of HSE06's gap. In our tests on 150 semiconductors to which it gave 1 to 4 eV, HSE06 missed the measured gap by 0.3 eV on average, and was up to about 1 eV too narrow in ionic ones.", "The remaining notes are on the crystal's structure and ground state.", "The gap in r²SCAN+rVV10 is typically 20 to 30% too narrow, by our tests."], "caution": "The crystal's structure or ground state is in some doubt; see the notes after the results.", "structure": {"cell": {"a": 7.096, "b": 12.939, "c": 6.684}, "sites": [["Rb", "4c", 0, 0.2519, 0.25], ["Na", "4c", 0, 0.5708, 0.25], ["Ti", "4c", 0, 0.9469, 0.25], ["S", "4c", 0, 0.7772, 0.25], ["S", "8e", 0.2238, 0, 0]], "relaxed_in": "r²SCAN+rVV10", "starting_structure": "a calculated one from the Alexandria database"}, "values": {"refractive_index_at_long_wavelengths": 2.24, "electronic_permittivity": 5.02, "refractive_index_at_589_nm": 2.48, "refractive_index_at_589_nm_by_polarisation": {"along a": 2.33, "along b": 2.37, "along c": 2.73}, "birefringence_at_long_wavelengths": 0.22, "birefringence_at_589_nm": 0.403, "abbe_number": null, "onset_of_direct_absorption_at_1_per_μm_eV": 2.46, "onset_above_band_gap_eV": 0.2, "onset_of_direct_absorption_at_10_per_μm_eV": 2.69, "direct_absorption_at_589_nm_per_μm": 0, "efficiency_of_an_ideal_solar_cell_0.5_μm_thick_by_direct_absorption_percent": 12.3}, "ground_state": {"method": "r²SCAN+rVV10", "program": "dft", "energy_above_hull_meV_per_atom": 18, "magnetic_order": "none"}, "notes_on_the_results": {"notes": ["Every transition is moved up by 0.73 eV, which makes the least direct gap 2.37 eV, as in HSE06. The band gap in HSE06 is 2.27 eV, and without phonons nothing is absorbed between the two.", "The transition across r²SCAN+rVV10's least direct gap, at Γ, is forbidden or nearly so: its Kane energy 2|p|²/m is under 0.01 eV. The first transition at that point whose mean Kane energy is 1 eV or more lies 0.32 eV higher.", "Some polarisation reaches 1 per μm at 2.43 eV, and at 3.20 eV all of them do, a spread of 0.77 eV. By axis, it is first reached at 2.61 eV along a, 3.20 eV along b and 2.43 eV along c.", "Up to 9 eV, the mean ε₂, smoothed by 0.1 eV, has 5 peaks, of which the lowest in energy and the most prominent are 3.2 at 2.8 eV, 7.1 at 3.8 eV, 6.3 at 5.5 eV and 4.0 at 7.2 eV.", "The mean index rises by 0.3752 from 656 to 486 nm, for an Abbe number of 4.0, which doesn't count, since the crystal absorbs at or near those wavelengths.", "Sunlight (AM1.5G) offers 9.5 mA/cm² above the band gap of 2.27 eV, of which a film 500 nm thick on a mirror, with no reflection at its front, absorbs 6.8 by direct transitions. With only the radiative loss of a perfect absorber with that gap, a film's efficiency would be 12.3%.", "The remaining notes are on the crystal's structure and ground state.", "Another structure of this formula, one built by analogy with a form of RbNaTiO₃, in space group C2/c, lies 15 meV per atom below the crystal."]}, "run_times": {"this_property": ["HSE06 single point with band energies (12 atoms, 36 k-points, bands at 5 k-points): 18 s on 16 vCPUs (Intel Xeon).", "r²SCAN+rVV10 single point with independent-particle optics (12 atoms, 72 k-points, 36-point k-mesh for the optics, 114 bands, k·p interpolation between the k-points): 60 s on 4 vCPUs (Intel Xeon).", "r²SCAN+rVV10 single point with independent-particle optics (12 atoms, 72 k-points, 1 k-point for the optics, 32 empty bands): 35 s on 4 vCPUs (Intel Xeon).", "Together these used 11 vCPU-minutes."]}}